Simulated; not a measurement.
{"formula": "Li3LaTe3", "space_group": "R-3", "property": "spin–orbit splittings at the band edges", "method": {"name": "r²SCAN with spin–orbit coupling", "program": "dft", "known_error": "In our tests on 11 semiconductors with no atom heavier than tellurium, r²SCAN's split-off energies were typically 5% under the measured ones (in Carrier and Wei, arXiv:cond-mat/0403409), while its gaps are usually too narrow, and its spin splittings have had only one test against measurement (Sakano et al., arXiv:1205.3005)."}, "notes": ["The bands, and so the gap, were made self-consistent with spin–orbit coupling, with no atom moved.", "The crystal has an inversion, which with time reversal keeps every level twofold, so no band's spins are split.", "Coordinates of k are in the reciprocal axes of the conventional cell.", "The remaining notes are on the crystal's structure and ground state.", "The gap in r²SCAN+rVV10 is typically 20 to 30% too narrow, by our tests.", "With spin–orbit coupling a gap in r²SCAN+rVV10 is usually too narrow, so it needn't be nearer the real one than the gap without."], "values": {"r²SCAN_gap_without_the_coupling_eV": 2.3, "r²SCAN_gap_with_the_coupling_eV": 2.07, "valence_top_at": "Γ", "conduction_bottom_at": "zone-boundary point k = (0.5, 0, 0.5)", "valence_spin_splitting_meV": 0, "valence_spin_splitting_coefficient_α_eV_Å": 0, "conduction_spin_splitting_meV": 0, "conduction_spin_splitting_coefficient_α_eV_Å": 0}, "structure": {"cell": {"a": 7.988, "c": 22.353}, "sites": [["Li", "18f", 0.0053, 0.319, 0.1231], ["La", "6c", 0, 0, 0.334], ["Te", "18f", 0.0027, 0.3498, 0.9156]], "relaxed_in": "r²SCAN+rVV10", "starting_structure": "a calculated one from the Alexandria database"}, "ground_state": {"method": "r²SCAN+rVV10", "program": "dft", "energy_above_hull_meV_per_atom": 34, "magnetic_order": "none"}, "notes_on_the_results": {"notes": ["Without the coupling, the valence edge at Γ has three levels within 69 meV. With it, the second pair of levels there lies 50 meV lower than the first, and the third 542 meV lower. The closest fit to one threefold level has a split-off energy of 514 meV. That doesn't count as a value, since without the coupling another level lies 379 meV lower, and the coupling here may be strong enough to mingle the two.", "Without the coupling, the conduction edge isn't a threefold level that lies clear of the other bands, so it gets no split-off energy."]}, "run_times": {"this_property": ["r²SCAN single point, 2 runs (14 atoms): 9 s (25 k-points) and 18 s (100 k-points) on 4 vCPUs (AMD EPYC).", "r²SCAN single point with band energies, 2 runs (14 atoms, 25 k-points): 8 s (bands at 53 k-points) and 12 s (bands at 76 k-points) on 16 vCPUs.", "r²SCAN single point with band energies (14 atoms, 25 k-points, bands at 21 k-points): 18 s on 4 vCPUs (Intel Xeon).", "r²SCAN+SOC single point with band energies (14 atoms, 25 k-points, with a search for the band edges over many further k-points): 11 s on 16 vCPUs (AMD EPYC).", "Together these used 11 vCPU-minutes."]}}